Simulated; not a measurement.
{"formula": "PdIn6Ge2", "space_group": "P-62m", "property": "electric field gradients and quadrupole couplings", "method": {"name": "r²SCAN", "program": "our DFT code", "known_error": "In our tests on 74 crystals, 83 quadrupole couplings of various elements lay typically 10% from the measured ones, and within 25% four times in five, though small ones can be far off."}, "notes": ["The gradients are for atoms at rest. Vzz is the tensor's principal value of largest size. A coupling is the size of eQVzz/h, for the isotope's tabulated quadrupole moment Q (Stone, IAEA, INDC(NDS)-0833, 2021). A site's number counts its element's sites in the structure's order.", "Spin–orbit coupling is left out, which can move the gradients at and beside In. In our tests it moved some heavy elements' by next to nothing, and Bi's in Bi₂Se₃ by over half.", "The gradient at Pd is what is left of large parts that cancel. In our repeats of gradients over 0.3 × 10²¹ V/m² that passed our other checks, our DFT code's and VASP's sizes differed by over a quarter at 3 of 36 sites of Pd and 12 of 55 of Pt."], "caution": "Some of these results are doubtful; see the notes after them.", "structure": {"cell": {"a": 7.469, "c": 4.221}, "sites": [["Pd", "1a", 0, 0, 0], ["In", "3f", 0.3864, 0, 0], ["In", "3g", 0.7454, 0, 0.5], ["Ge", "2d", "1/3", "2/3", 0.5]], "relaxed_in": "r²SCAN", "starting_structure": "a calculated one from the Open Quantum Materials Database"}, "values": {"sites": {"Pd": {"Vzz_1e21_V_per_m2": 2.68, "asymmetry": 0.0, "isotope": "105Pd", "quadrupole_coupling_size_MHz": 42.8, "highest_NQR_line_MHz": 12.9}, "In1": {"Vzz_1e21_V_per_m2": -8.3, "asymmetry": 0.3, "Vzz_axis": "at right angles to c (towards a neighbouring Pd)", "isotope": "115In", "quadrupole_coupling_size_MHz": 155, "highest_NQR_line_MHz": 25.6}, "In2": {"Vzz_1e21_V_per_m2": 2.31, "asymmetry": 0.39, "Vzz_axis": "at right angles to c", "isotope": "115In", "quadrupole_coupling_size_MHz": 43.0, "highest_NQR_line_MHz": 7.08}, "Ge": {"Vzz_1e21_V_per_m2": 2.0, "asymmetry": 0.0, "isotope": "73Ge", "quadrupole_coupling_size_MHz": 9.5, "highest_NQR_line_MHz": 1.58}}}, "ground_state": {"method": "r²SCAN", "program": "our DFT code", "energy_above_hull_meV_per_atom": 104, "magnetic_order": "none"}, "notes_on_the_results": {"notes": ["By Löwdin's projections, In1's p orbital along the axis of Vzz holds 0.61 electrons, and the two across it 0.49 each on average; In2's p orbital along the axis of Vzz holds 0.58 electrons, and the two across it 0.63 each on average. These counts move charge from anions to cations, so they compare only between sites with like neighbours, and to about 0.03 electron. In our tests an imbalance of under 0.2 electron followed the gradient poorly.", "At Pd and Ge, a coarser mesh of k-points may change the gradient by up to a quarter, or by 0.04 × 10²¹ V/m² where it is small."]}, "run_times": {"this_property": ["Our DFT code, r²SCAN single point with electric field gradients (9 atoms, 2,299 k-points): 21 s on 16 vCPUs (Intel Xeon).", "Our DFT code, r²SCAN single point with electric field gradients (9 atoms, 1,215 k-points): 66 s on 4 vCPUs (Intel Xeon).", "Our DFT code, r²SCAN single point (9 atoms, 588 k-points): 37 s on 4 vCPUs (Intel Xeon).", "Together these used 12 vCPU-minutes."]}}